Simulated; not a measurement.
{"formula": "BaCoAl4Si2", "space_group": "P4/mmm", "property": "relaxed structure and formation energy", "method": {"name": "r²SCAN", "program": "dft", "known_error": "On alloys and other crystals with few anions or none in our tests, it missed measured formation enthalpies by 0.05 eV per atom and volumes by 1.5% on average. Its competing phases and elements may have used any of our builds. Put on one zero, their energies agreed within 0.13 meV per atom in nine of ten, but about one magnetic run in fifty ended in another state."}, "notes": ["A learned potential took the relaxation's first steps, and DFT finished it. No distortion of lower symmetry was looked for, except any that an order of spins or orbitals brings, so the crystal may be unstable against one.", "The hull is built from a list of measured and predicted phases of these elements, in the same method. Most of those were relaxed by a learned potential and then loosely by DFT, which in a few left the potential's cell as it was.", "In our tests the cohesive energies of 22 transition metals missed by 0.4 eV per atom on average, and a compound carries its elements' errors in proportion.", "The states at the Fermi level are averaged over about 0.1 eV.", "Our list of phases has no other structure of this formula, so none was compared.", "r²SCAN puts the magnetic metals Cr, Fe and Co too low in energy beside many of their compounds, so one that has been made can seem unstable, most of all where that element is among its competing phases. In our tests, the formation energies of CoSb, Co₂P, Zr₂Co, HfCo₂, FeGe, FeSi and Cr₃Si lay about 0.1 to 0.2 eV per atom above measured ones, but those of Pt's alloys with Cr or Fe (CrPt₃, FePt, FePt₃ and Fe₃Pt) lay about as far below."], "values": {"formation_energy_eV_per_atom": -0.342, "energy_above_hull_meV_per_atom": 63, "cohesive_energy_eV_per_atom": 4.15, "band_gap_eV": 0.0, "states_at_fermi_level_per_eV_per_atom": 0.29, "unenhanced_sommerfeld_coefficient_mJ_per_K2_per_mol_of_atoms": 0.68, "density_g_per_cm3": 4.09, "volume_Å3_per_atom": 18.31, "magnetic_order": "none", "dimensions_of_bonding": 3, "is_polar": false, "nearest_neighbours_Å": {"Co–Al": 2.47, "Si–Si": 2.5, "Ba–Si": 3.23}, "neighbours": {"Ba": "8 Si at 3.23 Å and 8 Al at 3.53 Å", "Co": "8 Al at 2.47 Å [cube]", "Al": "2 Co at 2.47 Å, 5 Al (1 at 2.60 and 4 at 2.98 Å), 2 Si at 2.63 Å and 2 Ba at 3.53 Å", "Si": "1 Si at 2.50 Å, 4 Al at 2.63 Å and 4 Ba at 3.23 Å"}, "lowest_mixture_of_other_formulas": [{"formula": "BaAl2Si2", "space_group": "Pnma", "share_of_atoms": 0.469, "formation_energy_eV_per_atom": -0.369, "structure_is_from": "the Materials Project"}, {"formula": "BaCo2Al9", "space_group": "P6/mmm", "share_of_atoms": 0.375, "formation_energy_eV_per_atom": -0.416, "structure_is_by_analogy": true}, {"formula": "Co2AlSi2", "space_group": "P3m1", "share_of_atoms": 0.156, "formation_energy_eV_per_atom": -0.483, "structure_is_from": "our own calculations"}], "energy_above_that_mixture_meV_per_atom": 63}, "structure": {"cell": {"a": 4.208, "c": 8.272}, "sites": [["Ba", "1a", 0, 0, 0], ["Co", "1b", 0, 0, 0.5], ["Al", "4i", 0, 0.5, 0.3426], ["Si", "2h", 0.5, 0.5, 0.151]], "relaxed_in": "r²SCAN", "before_relaxation": {"source": "a calculated one, made by putting other elements into a structure from the Materials Project or the Crystallography Open Database and relaxing it with the learned potential PET-OMat", "space_group": "P4/mmm", "cell": {"a": 4.23, "c": 8.346}, "sites": [["Ba", "1a", 0, 0, 0], ["Co", "1b", 0, 0, 0.5], ["Al", "4i", 0, 0.5, 0.3433], ["Si", "2h", 0.5, 0.5, 0.1517]]}}, "notes_on_the_results": {"notes": ["The formation energy is relative to bcc Ba, ferromagnetic fcc Co (lower in r²SCAN than its usual form), fcc Al and diamond Si.", "No lower state came from starting with parallel or opposed spins."]}, "run_times": {"relaxation_and_ground_state": ["r²SCAN single point, 11 runs: from 4 s (8 atoms, 216 k-points, light settings) to 18 s (16 atoms, 144 k-points, spin-polarised, light settings) on 4 vCPUs, summing to 2.0 min.", "r²SCAN relaxation, 2 runs (8 atoms): 23 s (294 k-points, 6 steps) and 50 s (576 k-points, 4 steps) on 4 vCPUs.", "r²SCAN single point with band energies (8 atoms, 294 k-points, bands at 160 k-points): 21 s on 4 vCPUs (Intel Xeon Platinum 8259CL).", "Together these used 14 vCPU-minutes."]}}